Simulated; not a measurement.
{"formula": "Ac2GeF8", "space_group": "C2", "property": "band gap", "method": {"name": "HSE06, without phonons or spin–orbit coupling, but for the values that name the coupling", "program": "dft"}, "notes": ["The change that spin–orbit coupling makes to the gap is from HSE06 made self-consistent with it.", "Coordinates of k are in the reciprocal axes of the conventional cell."], "structure": {"cell": {"a": 15.339, "b": 4.123, "c": 5.759, "beta": 112.1}, "sites": [["Ac", "4c", 0.1703, 0, 0.6655], ["Ge", "2a", 0, 0.6075, 0], ["F", "4c", 0.0263, 0.9494, 0.2455], ["F", "4c", 0.0959, 0.4993, 0.7618], ["F", "4c", 0.1751, 0.4977, 0.3941], ["F", "4c", 0.2174, 0.9953, 0.1216]], "relaxed_in": "r²SCAN", "starting_structure": "a calculated one from the Alexandria database"}, "values": {"band_gap_eV": 5.84, "gap_type": "indirect", "valence_top_at": "zone-boundary point k = (0.5, 0.5, 0)", "conduction_bottom_at": "zone-boundary point k = (1, 0, 0)", "least_direct_gap_eV": 6.23, "least_direct_gap_at": "zone-boundary point k = (0.5, 0.5, −0.5)", "band_gap_with_spin_orbit_eV": 5.82, "least_direct_gap_with_spin_orbit_eV": 6.21}, "ground_state": {"method": "r²SCAN", "program": "dft", "energy_above_hull_meV_per_atom": 104, "band_gap_eV": 4.87, "band_gap_with_spin_orbit_eV": 4.85, "magnetic_order": "none"}, "notes_on_the_results": {"on_the_method": {"known_error": "In our tests on ten ionic halides to which it gave 4 to 6 eV, HSE06 was 1.1 to 2.6 eV narrower than the measured band gap."}}, "run_times": {"this_property": ["HSE06 single point with band energies, 2 runs (11 atoms, 36 k-points): 26 s (bands at 3 k-points) and 36 s (bands at 2 k-points) on 16 vCPUs (Intel Xeon).", "HSE06+SOC single point with band energies (11 atoms, 36 k-points, bands at 2 k-points): 4.0 min on 32 vCPUs (AMD EPYC).", "Together these used 2.4 vCPU-hours."]}}